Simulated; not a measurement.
{"formula": "CsYCo2Br8", "space_group": "C2/m", "property": "electric field gradients and quadrupole couplings", "method": {"name": "r²SCAN+U+rVV10 (U = 2.3 eV on Co)", "program": "dft", "known_error": "In our tests on 74 crystals, none a known magnet or with a U, 83 quadrupole couplings lay typically 10% from the measured ones, but small ones can be far off, and in four salts with nearly degenerate d orbitals Fe's Mössbauer splittings were mostly 1.6 to 3 times too large."}, "notes": ["The gradients are for atoms at rest. Vzz is the tensor's principal value of largest size. A coupling is the size of eQVzz/h, for the isotope's tabulated quadrupole moment Q (Stone, IAEA, INDC(NDS)-0833, 2021). A site's number counts its element's sites in the structure's order.", "The gradients are those of the magnetic state, whose order, uneven filling of the orbitals or slight distortion can give a site a gradient or an asymmetry that the structure's symmetry forbids. Where it makes a site's atoms differ, the largest is given. An NQR line leaves out the hyperfine field of that order, which would split it.", "The remaining notes are on the crystal's structure and ground state.", "In our tests on five chlorides and bromides, the gap in r²SCAN with a U was up to 1.5 eV too narrow.", "r²SCAN+U+rVV10 can choose the wrong magnetic order, or give one to a crystal that really has none."], "caution": "Some of these results are doubtful; see the notes after them.", "structure": {"cell": {"a": 10.993, "b": 7.597, "c": 10.036, "beta": 101.59}, "sites": [["Cs", "2a", 0, 0, 0], ["Y", "2c", 0, 0, 0.5], ["Co", "4i", 0.397, 0, 0.7105], ["Br", "4i", 0.2509, 0, 0.4929], ["Br", "4i", 0.3227, 0, 0.9143], ["Br", "8j", 0.041, 0.2535, 0.7072]], "relaxed_in": "r²SCAN+U+rVV10 (U = 2.3 eV on Co)", "starting_structure": "a calculated one from the Alexandria database"}, "values": {"sites": {"Cs": {"Vzz_1e21_V_per_m2": -5.46, "asymmetry": 0.99, "isotope": "133Cs", "quadrupole_coupling_size_MHz": 0.453, "highest_NQR_line_MHz": 0.087}, "Y": {"Vzz_1e21_V_per_m2": -1.56, "asymmetry": 0.0}, "Co": {"Vzz_1e21_V_per_m2": 0.97, "asymmetry": 0.2, "isotope": "59Co", "quadrupole_coupling_size_MHz": 9.88, "highest_NQR_line_MHz": 2.11}, "Br1": {"Vzz_1e21_V_per_m2": 19.1, "asymmetry": 0.77, "Vzz_axis": "at 12° to its shortest bond (to Co)", "isotope": "79Br", "quadrupole_coupling_size_MHz": 143, "highest_NQR_line_MHz": 78.1}, "Br2": {"Vzz_1e21_V_per_m2": 23.7, "asymmetry": 0.11, "Vzz_axis": "towards a neighbouring Co", "isotope": "79Br", "quadrupole_coupling_size_MHz": 177, "highest_NQR_line_MHz": 88.6}, "Br3": {"Vzz_1e21_V_per_m2": 17.5, "asymmetry": 0.49, "Vzz_axis": "at 16° to its shortest bond (to Co)", "isotope": "79Br", "quadrupole_coupling_size_MHz": 131, "highest_NQR_line_MHz": 68.0}}}, "ground_state": {"method": "r²SCAN+U+rVV10", "program": "dft", "energy_above_hull_meV_per_atom": 78, "magnetic_order": "antiferromagnetic"}, "notes_on_the_results": {"notes": ["By Löwdin's projections, Br1's p orbital along the axis of Vzz holds 1.74 electrons, and the two across it 1.87 each on average; Br2's p orbital along the axis of Vzz holds 1.72 electrons, and the two across it 1.92 each on average; Br3's p orbital along the axis of Vzz holds 1.74 electrons, and the two across it 1.86 each on average. These counts move charge from anions to cations, so they compare only between sites with like neighbours, and to about 0.03 electron. In our tests an imbalance of under 0.2 electron followed the gradient poorly.", "Where the asymmetry is near 1, Vzz's sign and axis say little.", "The remaining notes are on the crystal's structure and ground state.", "The electrons with a U may settle in several states, and this is the lowest that a search found in this cell."]}, "run_times": {"this_property": ["r²SCAN+U+rVV10 single point with electric field gradients (12 atoms, 96 k-points, spin-polarised): 23 s on 16 vCPUs (AMD EPYC).", "r²SCAN+U+rVV10 single point (12 atoms, 96 k-points, spin-polarised): 73 s on 16 vCPUs (Intel Xeon).", "Together these used 26 vCPU-minutes."]}}